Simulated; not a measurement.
{"formula": "CaMgAuZn", "space_group": "F-43m", "property": "Bader charges", "method": {"name": "r²SCAN, with Bader's analysis of the density", "program": "our DFT code", "known_error": "In our tests on over 100 crystals, our DFT code's and VASP's mean charges of an element differed by 0.01 e in the median, and by about 0.3 e at most, in perchlorates, where our DFT code's match a calculation with all the electrons."}, "notes": ["A Bader charge is not an oxidation state: in a salt it's usually smaller, and in an alloy it also counts how the atoms share the space.", "Our own script averages the atoms' charges, and gives any maximum of the density on a bond between two like atoms of a non-metal or metalloid to those atoms.", "Electrons between the atoms, as in an electride, count as an atom's unless the density has a maximum there.", "The values leave out spin–orbit coupling."], "structure": {"cell": {"a": 6.905}, "sites": [["Ca", "4a", 0, 0, 0], ["Mg", "4b", 0.5, 0.5, 0.5], ["Au", "4c", 0.25, 0.25, 0.25], ["Zn", "4d", 0.75, 0.75, 0.75]], "relaxed_in": "r²SCAN", "starting_structure": "a calculated one from the Alexandria database"}, "values": {"mean_charges_e": {"Ca": 1.34, "Mg": 1.48, "Au": -1.92, "Zn": -0.91}, "mean_basin_volumes_Å3": {"Ca": 13.0, "Mg": 7.5, "Au": 35.5, "Zn": 26.3}}, "ground_state": {"method": "r²SCAN", "program": "our DFT code", "energy_above_hull_meV_per_atom": 125, "magnetic_order": "none"}, "run_times": {"this_property": ["Our DFT code, r²SCAN single point with Bader charges (4 atoms, 14×14×14 k-mesh): 10 s on 4 vCPUs (AMD EPYC)."]}}